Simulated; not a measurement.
{"formula": "Na3RuBr7", "space_group": "Cm", "property": "relaxed structure and formation energy", "method": {"name": "r²SCAN+rVV10", "program": "dft"}, "notes": ["The hull is built from a list of measured and predicted phases of these elements, in the same method. Most of those were relaxed by a learned potential and then loosely by DFT, which in a few left the potential's cell as it was.", "In our tests the cohesive energies of 22 transition metals missed by 0.4 eV per atom on average, and a compound carries its elements' errors in proportion.", "A label such as Na1 counts that element's sites, in the structure's order.", "The formation energy is relative to bcc Na, hcp Ru and solid Br₂.", "Our list of phases has no other structure of this formula, so none was compared.", "Its gap is called direct or indirect in the zone of the magnetic cell, which is twice as large as the crystal's primitive cell and folds its bands.", "Without a U, the gap in r²SCAN+rVV10 of a compound with moments on an open d shell can be several times too narrow.", "The calculation leaves out spin–orbit coupling, which is strong on Ru, and can change or remove the moments, and with them the order and any gap.", "r²SCAN+rVV10 can choose the wrong magnetic order, or give one to a crystal that really has none."], "caution": "Some of these results are doubtful; see the notes after them.", "structure": {"cell": {"a": 11.297, "b": 8.773, "c": 7.05, "beta": 94.24}, "sites": [["Na", "2a", 0, 0, 0], ["Na", "4b", 0.1708, 0.2741, 0.4686], ["Ru", "2a", 0.6631, 0, 0.969], ["Br", "2a", 0.0635, 0, 0.3889], ["Br", "2a", 0.5308, 0, 0.2392], ["Br", "2a", 0.8004, 0, 0.6973], ["Br", "4b", 0.035, 0.302, 0.801], ["Br", "4b", 0.2894, 0.2971, 0.1206]], "relaxed_in": "r²SCAN+rVV10", "before_relaxation": {"source": "a calculated one from the Alexandria database", "space_group": "Cm", "cell": {"a": 11.999, "b": 8.994, "c": 7.191, "beta": 93.9}, "sites": [["Na", "2a", 0, 0, 0], ["Na", "4b", 0.1808, 0.2746, 0.4609], ["Ru", "2a", 0.6788, 0, 0.9639], ["Br", "2a", 0.086, 0, 0.3742], ["Br", "2a", 0.554, 0, 0.2321], ["Br", "2a", 0.8072, 0, 0.6918], ["Br", "4b", 0.0576, 0.3038, 0.803], ["Br", "4b", 0.3002, 0.3022, 0.1135]]}}, "values": {"formation_energy_eV_per_atom": -1.062, "energy_above_hull_meV_per_atom": 76, "cohesive_energy_eV_per_atom": 2.92, "band_gap_eV": 0.35, "gap_is_direct": false, "least_direct_gap_eV": 0.46, "density_g_per_cm3": 3.48, "volume_Å3_per_atom": 31.67, "magnetic_order": "antiferromagnetic", "kind_of_order_is_decided_in_this_method": false, "net_moment_μB_per_formula_unit": 0.0, "dimensions_of_bonding": 3, "is_polar": true, "nearest_neighbours_Å": {"Ru–Br": 2.47, "Na–Br": 2.73}, "neighbours": {"Na1": "6 Br at 2.78 to 3.14 Å", "Na2": "5 Br at 2.73 to 2.94 Å", "Ru": "6 Br at 2.47 to 2.55 Å [RuBr₆ octahedron]", "Br1": "3 Na (2 at 2.73 and 1 at 2.78 Å)", "Br2, Br4 and Br5": "1 Ru at 2.47 to 2.51 Å and 2 Na at 2.89 to 3.14 Å", "Br3": "1 Ru at 2.55 Å and 3 Na (2 at 2.89 and 1 at 2.99 Å)"}, "shortest_distances_of_other_pairs_Å": {"Na–Ru": 3.8, "Na–Na": 3.96}, "lowest_mixture_of_other_formulas": [{"formula": "NaBr", "space_group": "Fm-3m", "share_of_atoms": 0.545, "formation_energy_eV_per_atom": -1.8, "structure_is_from": "the Materials Project"}, {"formula": "RuBr4", "space_group": "Pbca", "share_of_atoms": 0.455, "formation_energy_eV_per_atom": -0.344, "structure_is_by_analogy": true}], "energy_above_that_mixture_meV_per_atom": 76}, "notes_on_the_results": {"notes": ["DFT reaches this structure both by itself and after a learned potential has taken the relaxation's first steps. No distortion of lower symmetry was looked for, except any that an order of spins or orbitals brings, so the crystal may be unstable against one.", "Through its 6 Br, Na1 shares a face with 1 Ru, and corners with 8 Na (Na–Br–Na 106 to 136°) and 2 Ru. Through its 5 Br, Na2 shares edges with 1 Na and 2 Ru, and corners with 5 Na (Na–Br–Na 106 to 136°). Through its 6 Br, Ru shares a face with 1 Na, edges with 4 Na, and corners with 2 Na.", "The magnetic order is undecided, since the lowest states are too close to rank with confidence. The spins lie 7.0 Å or more apart and hardly couple, so they would be paramagnetic at all but the lowest temperatures.", "The gap depends on the order: in r²SCAN+rVV10 and on the same k-points, another state, with a net moment of 2.0 μB per formula unit, has a gap that is 0.12 eV narrower."], "on_the_method": {"known_error": "On compounds with a large volume per atom in our tests, it missed measured formation enthalpies by 0.06 eV per atom and volumes by 1.7% on average. Its competing phases and elements may have used any of our builds. Put on one zero, their energies agreed within 0.13 meV per atom in nine of ten, but about one magnetic run in fifty ended in another state."}}, "run_times": {"relaxation_and_ground_state": ["The learned potential PET-MAD, first guess at the structure, which DFT may not use (11 atoms): 13 s on 4 vCPUs (AMD EPYC).", "r²SCAN+rVV10 single point, 3 runs (11 atoms): from 14 s (60 k-points, light settings) to 33 s (30 k-points, spin-polarised) on 4 vCPUs (Intel Xeon), summing to 77 s.", "r²SCAN+rVV10 single point, 13 runs (spin-polarised): from 6 s (11 atoms, 72 k-points, light settings) to 40 s (22 atoms, 60 k-points) on 16 vCPUs, summing to 5.1 min.", "r²SCAN+rVV10 relaxation, 3 runs (11 atoms, spin-polarised): from 8 s (30 k-points, 2 steps) to 27 s (30 k-points, 5 steps) on 16 vCPUs (Intel Xeon), summing to 54 s.", "r²SCAN+rVV10 single point with band energies, 2 runs (22 atoms, 60 k-points, spin-polarised): 33 s (bands at 73 k-points) and 72 s (bands at 20 k-points) on 16 vCPUs.", "Together these used 2.2 vCPU-hours."]}}